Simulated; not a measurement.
{"formula": "RbBO2", "space_group": "R-3c", "property": "relaxed structure and ground state", "method": {"name": "r²SCAN+D3", "program": "dft", "in_general": "The crystal is relaxed with density functional theory in a plane-wave PAW code, using r²SCAN+D3, with spin. That is r²SCAN, a meta-GGA functional, with the D3(BJ) correction for dispersion forces. DFT starts from a learned potential's guess (PET-MAD or PET-OMat) where that lies near the starting structure, and from the starting structure too where the guess goes far. A few collinear magnetic orders are tried wherever a moment survives, and the relaxation keeps the starting symmetry unless such an order lowers it. All this is at 0 K, for perfectly ordered crystals, without zero-point energy, spin–orbit coupling or a Hubbard U. D3 adds an attraction between pairs of atoms, whose strength goes by their elements and their numbers of neighbours. It is used with Becke–Johnson damping and without its three-body term. D4 has one, but its pair terms differ too, since they depend on charges and have other fitted numbers. In the binding between layers, chains or molecules, that difference outweighed the triples in about half of 38 crystals that we compared. For some elements the pairs' strength can change abruptly with the number of neighbours, which put steps of up to 75 meV per atom in the energies of their measured crystals as we scaled the cells. Such steps turned up with Cr, Mn, Fe, Co, Ni, Ge, Mo, Tc, Ru, Pd, In, Sn, W, Re, Tl and Pb, though seldom with some of them."}, "values": {"volume_Å3_per_atom": 15.76, "density_g_per_cm3": 3.38, "formation_energy_eV_per_atom": -2.468, "band_gap_eV": 4.66, "least_direct_gap_eV": 4.66, "magnetic_order": "none"}, "structure": {"cell": {"a": 13.16, "c": 7.568}, "sites": [["Rb", "18e", 0.439, 0, 0.25], ["B", "18e", 0.1097, 0, 0.25], ["O", "18e", 0.2097, 0, 0.25], ["O", "18e", 0.8951, 0, 0.25]], "relaxed_in": "r²SCAN+D3", "starting_structure": "a measured one from the Crystallography Open Database", "before_relaxation": {"space_group": "R-3c", "cell": {"a": 13.157, "c": 7.743}, "sites": [["Rb", "18e", 0.4382, 0, 0.25], ["B", "18e", 0.1092, 0, 0.25], ["O", "18e", 0.2091, 0, 0.25], ["O", "18e", 0.8954, 0, 0.25]]}}, "measured": ["Measured at an unlisted temperature: a = 13.157 Å and c = 7.743 Å (Schmid and Schnick, Acta Crystallographica C, 2004; COD 2014187). The relaxed volume is 2.2% smaller. In the measured cell, the relaxed fractional coordinates put every atom within 0.02 Å of its measured place."], "notes_on_the_results": {"notes": ["Relaxed RbBO₂: space group R-3c, 24 atoms in the primitive cell, 15.76 Å³ per atom, 3.38 g/cm³", "Neighbours: Rb has 7 O at 2.89 to 3.02 Å. B has 3 O (1 at 1.32 and 2 at 1.41 Å). O1 has 1 B at 1.32 Å and 5 Rb (2 at 2.89, 2 at 2.95 and 1 at 3.02 Å). O2 has 2 B at 1.41 Å (124° apart) and 2 Rb at 2.90 Å. The shortest Rb–B distance is 3.23 Å and Rb–Rb 3.49 Å.", "Formation energy: −2.468 eV per atom, from bcc Rb (space group Im-3m), α-rhombohedral B (space group R-3m) and O₂ molecules.", "Magnetism: no moments survive from a start with parallel spins.", "Band gap (r²SCAN+D3): 4.66 eV, direct, at Γ."]}, "run_times": {"this_calculation": ["The learned potential PET-MAD, first guess at the structure, which DFT may not use (24 atoms): 9 s on 4 vCPUs (AMD EPYC).", "r²SCAN+D3 single point, 2 runs (24 atoms): 9 s (3×3×3 k-mesh, spin-polarised) and 11 s (5×5×5 k-mesh) on 4 vCPUs (AMD EPYC).", "r²SCAN+D3 relaxation (24 atoms, 3×3×3 k-mesh, 7 steps): 8 s on 16 vCPUs (AMD EPYC).", "r²SCAN+D3 single point with band energies (24 atoms, 3×3×3 k-mesh, bands at 44 k-points): 7 s on 16 vCPUs (AMD EPYC).", "r²SCAN+D3 single point with band energies (24 atoms, 3×3×3 k-mesh, bands at 3 k-points): 5 s on 4 vCPUs (AMD EPYC).", "s-dftd3, D3 dispersion energies at several volumes (24 atoms): 1 s on 4 vCPUs (Intel Xeon).", "Together these used 6.3 vCPU-minutes."]}}